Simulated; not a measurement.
{"formula": "CaGe2As2", "space_group": "P4_2mc", "property": "electric field gradients and quadrupole couplings", "method": {"name": "r²SCAN", "program": "dft", "known_error": "In our tests on 74 crystals, 83 quadrupole couplings of various elements lay typically 10% from the measured ones, and within 25% four times in five, though small ones can be far off."}, "notes": ["The gradients are for atoms at rest. Vzz is the tensor's principal value of largest size. A coupling is the size of eQVzz/h, for the isotope's tabulated quadrupole moment Q (Stone, IAEA, INDC(NDS)-0833, 2021). A site's number counts its element's sites in the structure's order."], "caution": "Some of these results are doubtful; see the notes after them.", "structure": {"cell": {"a": 7.616, "c": 8.308}, "sites": [["Ca", "2a", 0, 0, 0], ["Ca", "2c", 0, 0.5, 0.0294], ["Ge", "4e", 0.1621, 0.5, 0.6185], ["Ge", "4e", 0.3312, 0.5, 0.3702], ["As", "8f", 0.2238, 0.2325, 0.7627]], "relaxed_in": "r²SCAN", "starting_structure": "a guess, made by putting other elements into another crystal's structure, and relaxing or resizing it with learned potentials"}, "values": {"sites": {"Ca1": {"Vzz_1e21_V_per_m2": -0.56, "asymmetry": 0.67, "isotope": "43Ca", "quadrupole_coupling_size_MHz": 0.55, "highest_NQR_line_MHz": 0.112}, "Ca2": {"Vzz_1e21_V_per_m2": -0.88, "asymmetry": 0.62, "isotope": "43Ca", "quadrupole_coupling_size_MHz": 0.872, "highest_NQR_line_MHz": 0.179}, "Ge1": {"Vzz_1e21_V_per_m2": -3.86, "asymmetry": 0.42, "isotope": "73Ge", "quadrupole_coupling_size_MHz": 18.3, "highest_NQR_line_MHz": 3.0}, "Ge2": {"Vzz_1e21_V_per_m2": 3.65, "asymmetry": 0.87, "isotope": "73Ge", "quadrupole_coupling_size_MHz": 17.3, "highest_NQR_line_MHz": 2.7}, "As": {"Vzz_1e21_V_per_m2": -17.6, "asymmetry": 0.4, "Vzz_axis": "at 84° to its shortest bond (to Ge)", "isotope": "75As", "quadrupole_coupling_size_MHz": 133, "highest_NQR_line_MHz": 68.0}}}, "ground_state": {"method": "r²SCAN", "program": "dft", "energy_above_hull_meV_per_atom": 105, "magnetic_order": "none"}, "notes_on_the_results": {"notes": ["By Löwdin's projections, As's p orbital along the axis of Vzz holds 1.53 electrons, and the two across it 1.13 each on average. These counts move charge from anions to cations, so they compare only between sites with like neighbours, and to about 0.03 electron. In our tests such counts followed large changes of a gradient, but not always those of about 10%.", "At Ca1, Ca2, Ge1 and Ge2, a coarser mesh of k-points may change the gradient by up to a quarter, or by 0.04 × 10²¹ V/m² where it is small.", "Where the asymmetry is near 1, Vzz's sign and axis say little.", "The remaining notes are on the crystal's structure and ground state.", "The ground state's bands, in r²SCAN, touch or overlap only slightly, and that functional can close a real gap."]}, "run_times": {"this_property": ["r²SCAN single point with electric field gradients, 2 runs (20 atoms): 27 s (192 k-points) and 93 s (392 k-points) on 16 vCPUs (Intel Xeon).", "r²SCAN single point (20 atoms, 192 k-points): 34 s on 16 vCPUs (Intel Xeon).", "Together these used 41 vCPU-minutes."]}}